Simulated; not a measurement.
{"material": "Fm-3m BaF₂(111) on monolayer MoS₂", "what": "A dielectric film's permittivity, and the inverse capacitance of its ideal interface, calculated in r²SCAN+rVV10", "check_against_measurements": "The interface capacitance from this method failed its check against measurements, so it is only an ideal, abrupt interface's and shouldn't be taken for a real device's. On six measured capacitors it did worse than guessing, being about 60 m²/F too low for two of amorphous Al₂O₃, for which sapphire stood in, and from 7 too low to 9 too high for the others. The permittivities were far better than guessing, but also missed the bars that were set beforehand: the static one through a few crystals with soft modes, and the electronic one narrowly.", "cell": {"method": "Both lattices are from r²SCAN+rVV10 in VASP, and the channel is strained to fit the film. This is the pair's smallest fit, whose faces needn't be those that would grow. The learned potential PET-MAD, with D3's dispersion, relaxed 32 placings and chose the endings and how the two lie, on a thicker channel that was then cut to one layer. r²SCAN+rVV10 in our DFT code then relaxed the stack to 0.01 eV/Å, within any symmetry that it nearly had, and with the channel's furthest plane of atoms held where that potential left it. The DFT runs have no spin. It wasn't searched for unstable modes, and nothing tests whether the two would react.", "film": {"bulk_lattice_lengths_A": [6.155, 6.155, 6.155], "atoms": 126, "thickness_between_outer_atoms_A": 19.4, "plane_at_the_interface_before_relaxing": "7 F"}, "channel": {"bulk_lattice_lengths_A": [3.175, 3.175, 12.402], "atoms": 39, "thickness_between_outer_atoms_A": 3.2, "plane_at_the_interface_before_relaxing": "13 S", "strain_in_the_plane": "+0.6% and +0.6%"}, "shortest_distance_across": "2.95 Å, from the channel's S to the film's F"}, "warnings": ["The film meets the channel with a bare cut of its crystal, whose atoms lack neighbours. A real, passivated face may lie further off, and each Å of vacuum adds 11.3 m²/F."], "definitions": "The permittivity is along the film's normal. For a film of thickness t, 1/C per area is t/(ε ε₀) plus this one interface's inverse capacitance, and a capacitor's other interface adds its own. t counts from where the film would begin if all its atoms had the density of its middle, and each Å by which that plane is moved into the film adds 11.29/ε m²/F. A negative value only means that the film acts thinner than t. The added oxide thickness is the same quantity in Å of SiO₂. The channel's quantum capacitance is left out, and is a further term in series, which can be far larger. Here t counts from 1.76 Å above the channel's highest atom. Our DFT code's own output counts t from the input's dielectric_boundary, midway between the two sides, so it prints another value.", "with_relaxed_ions": {"method": "r²SCAN+rVV10, on 3×3 k-points with 0.026 eV of Fermi–Dirac smearing. A charged sheet over the film draws in 3×10¹² electrons per cm², and the values come from a straight line through the potential's change in the film. The ions relax in its field, at 0 K, with the film free along its normal and in shear but clamped in its plane. Constant forces cancel those that the first relaxation left.", "program": "Our DFT code (PAW, 500 eV)", "known_error": "The permittivity was a median of 4% from measurements at room temperature, on 39 crystals, but four of the five measured above 30 came out 18 to 110% too high. The inverse capacitance failed its check, and in trials on about 40 stacks a thicker film, a tighter relaxation or an electrode's finer k-mesh moved it by up to 0.8 m²/F, but for one that then fell into another structure.", "errors_from_the_lines_bend_and_any_leak_alone": {"permittivity": 0.02, "inverse_capacitance_m2_per_F": 0.05}, "static_permittivity": 7.4, "inverse_interface_capacitance_m2_per_F": 6.2, "added_oxide_thickness_A": 2.2}, "with_frozen_ions": {"method": "r²SCAN+rVV10, on 3×3 k-points with 0.026 eV of Fermi–Dirac smearing. A charged sheet over the film draws in 3×10¹² electrons per cm², and the values come from a straight line through the potential's change in the film. The ions are frozen.", "program": "Our DFT code (PAW, 500 eV)", "known_error": "The permittivity was 5% too high on average, against 36 measured crystals. This inverse capacitance wasn't compared with measurements. A k-mesh twice as fine moved it by up to 0.3 m²/F on ten electrodes. VASP repeated it within 0.5 on five of the six stacks that had a value in both codes.", "errors_from_the_lines_bend_and_any_leak_alone": {"permittivity": 0.001, "inverse_capacitance_m2_per_F": 0.02}, "electronic_permittivity": 2.3, "inverse_interface_capacitance_m2_per_F": 8.7, "added_oxide_thickness_A": 3.0}, "bulk_crystal": {"method": "The dielectric response of the film's bulk crystal in r²SCAN+rVV10, along the film's normal, at 0 K and in a fixed cell", "program": "our DFT code", "known_error": "Against measurements, the electronic value was 5% too high on average (41 crystals). The static one was a median of 5% off (43), but up to 60% too high where a mode is soft, and over three times too high in rutile.", "pressure_at_this_lattice_GPa": 0.2, "static_permittivity": 7.33, "electronic_permittivity": 2.3}, "structure": {"about": "As relaxed above. The first 126 atoms are the film's.", "cell_in_the_plane_A": [[-2.176, 11.308], [-8.705, -7.539]], "symbols": "F Ba F F Ba F F Ba F F Ba F F Ba F F Ba F F Ba F F Ba F F Ba F F Ba F F Ba F F Ba F F Ba F F Ba F F Ba F F Ba F F Ba F F Ba F F Ba F F Ba F F Ba F F Ba F F Ba F F Ba F F Ba F F Ba F F Ba F F Ba F F Ba F F Ba F F Ba F F Ba F F Ba F F Ba F F Ba F F Ba F F Ba F F Ba F F Ba F F Ba F F Ba F F Ba F S Mo S S Mo S S Mo S S Mo S S Mo S S Mo S S Mo S S Mo S S Mo S S Mo S S Mo S S Mo S S Mo S", "positions_A": "-6.53 -3.79 31.30; -4.36 -2.53 30.50; -6.53 -1.27 29.59; -4.36 -2.53 27.87; -6.53 -1.27 26.95; -6.53 -3.79 26.06; -6.53 -1.27 24.28; -6.53 -3.79 23.39; -4.36 -2.53 22.49; -6.53 -3.79 20.72; -4.36 -2.53 19.82; -6.53 -1.27 18.93; -4.36 -2.53 17.15; -6.53 -1.27 16.26; -6.53 -3.79 15.35; -6.54 -1.27 13.61; -6.54 -3.80 12.72; -4.34 -2.53 12.00; -8.71 -0.02 31.30; -6.53 1.24 30.50; -8.71 2.50 29.59; -6.53 1.24 27.87; -8.71 2.50 26.95; -8.71 -0.02 26.06; -8.71 2.50 24.28; -8.71 -0.02 23.39; -6.53 1.24 22.49; -8.71 -0.02 20.72; -6.53 1.24 19.83; -8.71 2.50 18.94; -6.53 1.24 17.15; -8.71 2.50 16.27; -8.71 -0.02 15.35; -8.72 2.50 13.63; -8.72 -0.01 12.72; -6.55 1.26 11.97; -4.36 -0.02 31.30; -2.18 1.24 30.50; -4.36 2.50 29.59; -2.18 1.24 27.87; -4.36 2.50 26.95; -4.36 -0.02 26.06; -4.36 2.50 24.28; -4.36 -0.02 23.39; -2.18 1.24 22.49; -4.36 -0.02 20.72; -2.18 1.24 19.83; -4.36 2.50 18.94; -2.18 1.24 17.15; -4.36 2.50 16.26; -4.36 -0.02 15.34; -4.36 2.50 13.62; -4.35 -0.01 12.72; -2.17 1.25 11.92; -6.53 3.75 31.30; -4.36 5.01 30.50; -6.53 6.26 29.59; -4.36 5.01 27.87; -6.53 6.26 26.95; -6.53 3.75 26.06; -6.53 6.27 24.28; -6.53 3.75 23.39; -4.36 5.01 22.49; -6.53 3.75 20.72; -4.36 5.01 19.83; -6.53 6.27 18.93; -4.36 5.01 17.15; -6.53 6.27 16.26; -6.53 3.75 15.35; -6.53 6.26 13.62; -6.53 3.76 12.72; -4.35 5.01 11.91; -10.89 3.75 31.30; -8.71 5.01 30.50; -8.71 -5.04 29.59; -8.71 5.01 27.87; -8.71 -5.04 26.95; -0.01 -0.02 26.06; -8.71 -5.04 24.28; -0.01 -0.02 23.39; -8.71 5.01 22.49; -0.01 -0.02 20.72; -8.71 5.01 19.83; -8.71 -5.04 18.94; -8.71 5.01 17.15; -8.71 -5.04 16.26; -10.89 3.75 15.37; -8.71 -5.05 13.63; -10.88 3.75 12.73; -8.71 4.99 11.90; -2.18 3.75 31.30; -8.71 -2.53 30.50; -2.18 6.26 29.59; -8.71 -2.53 27.87; -2.18 6.26 26.95; -2.18 3.75 26.06; -2.18 6.27 24.28; -2.18 3.75 23.39; -8.71 -2.53 22.49; -2.18 3.75 20.72; -8.71 -2.53 19.83; -2.18 6.26 18.94; -8.71 -2.53 17.15; -2.18 6.26 16.26; -2.18 3.75 15.35; -2.18 6.27 13.63; -2.19 3.75 12.71; -8.73 -2.54 11.97; -4.36 7.52 31.30; -2.18 8.78 30.50; -2.18 -1.27 29.59; -2.18 8.78 27.87; -2.18 -1.27 26.95; -4.36 7.52 26.06; -2.18 -1.27 24.28; -4.36 7.52 23.39; -2.18 8.78 22.49; -4.36 7.52 20.72; -2.18 8.78 19.83; -2.18 -1.27 18.94; -2.18 8.78 17.15; -2.18 -1.27 16.26; -4.36 7.52 15.35; -2.18 -1.27 13.62; -4.35 7.52 12.71; -2.18 8.79 11.90; -2.50 5.75 6.06; -4.17 4.97 7.61; -2.49 5.75 9.16; -4.33 3.14 6.06; -6.01 2.36 7.59; -4.34 3.13 9.16; -1.15 2.84 6.06; -2.83 2.07 7.60; -1.16 2.86 9.16; -6.18 0.54 6.02; -7.84 -0.25 7.56; -6.16 0.51 9.11; -2.97 0.24 6.04; -4.67 -0.54 7.55; -3.02 0.22 9.13; -10.69 3.72 6.07; -1.49 -0.83 7.60; -10.70 3.72 9.16; -8.02 -2.09 6.01; -0.98 4.69 7.59; -8.00 -2.08 9.11; -4.83 -2.38 6.00; -6.51 -3.14 7.55; -4.85 -2.36 9.10; -3.83 8.64 6.05; -5.51 7.87 7.58; -3.85 8.64 9.15; -9.35 0.83 6.05; -2.32 7.58 7.60; -9.33 0.80 9.14; -6.70 -4.99 6.03; -8.35 -5.75 7.61; -6.67 -4.95 9.14; -5.68 6.02 6.05; -7.35 5.27 7.60; -5.68 6.05 9.15; -7.53 3.43 6.05; -9.18 2.65 7.61; -7.50 3.43 9.15"}, "run_times": ["structure search with the learned potential PET-MAD and D3 (204 atoms): 234 s on 16 vCPUs (AMD EPYC).", "r²SCAN+rVV10 relaxation of the stack in our DFT code (165 atoms): 405 s on 32 vCPUs (AMD EPYC).", "r²SCAN+rVV10 gating of the stack with frozen ions in our DFT code (165 atoms): 549 s on 32 vCPUs (AMD EPYC).", "r²SCAN+rVV10 gating of the stack with relaxed ions in our DFT code (165 atoms): 1,740 s on 60 vCPUs (Intel Xeon).", "r²SCAN+rVV10 dielectric response of the bulk crystal in our DFT code (3 atoms): 16 s on 16 vCPUs (AMD EPYC)."]}